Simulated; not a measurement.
{"formula": "NaInO2", "space_group": "R-3m", "property": "Seebeck coefficient against doping and temperature", "of": {"carriers": "electrons"}, "method": {"name": "Boltzmann equation at a constant relaxation time, on HSE06's bands with spin–orbit coupling, as our own script fitted them to its levels and r²SCAN's", "program": "The DFT code and BoltzTraP2 26.3.1", "known_error": "In our only tests with gaps over 1 eV in r²SCAN, on three oxides and TiCoSb, whose gaps reach 2.2 eV, it fell short of all 14 measured coefficients, typically by a third."}, "notes": ["BoltzTraP2 interpolated the bands from 390 k-points that symmetry leaves distinct, and misses further points near the edges by about 1 meV.", "Each mass is that of one parabolic band with as many electrons and the same conductivity or Seebeck coefficient.", "The values without an axis are for grains of all orientations side by side.", "While one sign of carrier conducts, the coefficient depends on how the relaxation time changes with energy, and not on its length. The second set of values has scattering in proportion to the density of states, which in doped crystals missed measurements by more, nearly always falling short, and sometimes had the wrong sign.", "The highest power factor is sought among the dopings of 10¹⁷ to 10²¹ per cm³ that give the coefficient the carriers' own sign, and leave the Fermi level within 0.5 eV of the gap.", "Doping only moves the Fermi level in the static crystal's bands, which is crude at 10²¹ per cm³. Phonon drag and polarons are left out, and whether the crystal can be so doped or so heated isn't calculated.", "The remaining notes are on the crystal's structure and ground state.", "The gap in r²SCAN is typically 20 to 30% too narrow, by our tests."], "caution": "Some of these results are doubtful; see the notes after them.", "values": {"net_doping_per_cm3": [1e+18, 1e+19, 1e+20, 1e+21], "seebeck_coefficient_microvolt_per_K": {"300 K": [-342, -158, -44, null], "600 K": [-431, -239, -84, null], "900 K": [-485, -290, -119, null]}, "seebeck_coefficient_with_scattering_by_density_of_states_microvolt_per_K": {"300 K": [-293, -120, -26, null], "600 K": [-383, -193, -53, null], "900 K": [-435, -241, -80, null]}, "seebeck_coefficient_by_axis_microvolt_per_K": {"a": {"300 K": [-342, -159, -44, null], "600 K": [-432, -239, -85, null], "900 K": [-486, -290, -120, null]}, "c": {"300 K": [-341, -158, -43, null], "600 K": [-431, -238, -83, null], "900 K": [-484, -289, -118, null]}}, "conductivity_over_relaxation_time_1e18_per_ohm_m_s": {"300 K": [0.091, 0.9, 8.4, null], "600 K": [0.088, 0.88, 8.3, null], "900 K": [0.086, 0.85, 8.1, null]}, "conductivity_over_relaxation_time_by_axis_1e18_per_ohm_m_s": {"a": {"300 K": [0.098, 0.97, 9.0, null], "600 K": [0.095, 0.94, 8.9, null], "900 K": [0.092, 0.92, 8.8, null]}, "c": {"300 K": [0.078, 0.77, 7.0, null], "600 K": [0.075, 0.74, 6.9, null], "900 K": [0.073, 0.72, 6.8, null]}}, "fermi_level_above_the_conduction_band_bottom_eV": {"300 K": [-0.04, 0.04, 0.24, null], "600 K": [-0.13, 0.0, 0.23, null], "900 K": [-0.24, -0.05, 0.22, null]}, "conductivity_mass_in_electron_masses": {"300 K": [0.31, 0.31, 0.34, null], "600 K": [0.32, 0.32, 0.34, null], "900 K": [0.33, 0.33, 0.35, null]}, "seebeck_mass_in_electron_masses": {"300 K": [0.31, 0.31, 0.32, null], "600 K": [0.31, 0.31, 0.32, null], "900 K": [0.31, 0.31, 0.32, null]}, "highest_power_factor_over_relaxation_time_1e10_W_per_m_K2_s": {"300 K": 2.3, "600 K": 6.4, "900 K": 12}, "doping_at_that_power_factor_per_cm3": {"300 K": 2e+19, "600 K": 4e+19, "900 K": 8e+19}, "seebeck_coefficient_at_that_power_factor_microvolt_per_K": {"300 K": -130, "600 K": -132, "900 K": -133}, "gap_of_these_bands_eV": 3.59}, "structure": {"cell": {"a": 3.241, "c": 16.317}, "sites": [["Na", "3a", 0, 0, 0], ["In", "3b", 0, 0, 0.5], ["O", "6c", 0, 0, 0.2381]], "relaxed_in": "r²SCAN", "starting_structure": "a calculated one from the Materials Project"}, "ground_state": {"method": "r²SCAN", "program": "dft", "energy_above_hull_meV_per_atom": 0, "magnetic_order": "none"}, "notes_on_the_results": {"notes": ["The bands are r²SCAN's, corrected by a fit to HSE06's own levels at 64 k-points. Near the edges the fit misses a point that is left out of it by about 2 meV, on average.", "The bands have a gap of 3.59 eV, against a gap of 2.69 eV in r²SCAN with spin–orbit coupling.", "Within 0.3 eV of their bottom, the conduction bands have minima at Γ (one valley).", "A null Seebeck coefficient at one doping is where the Fermi level would lie over 0.5 eV beyond the gap, which wasn't calculated.", "The remaining notes are on the crystal's structure and ground state.", "Learned potentials relaxed some other structures of this formula and put them higher, and DFT didn't calculate them, so one may still be lower."]}, "run_times": {"this_property": ["r²SCAN+SOC single point with band energies, 5 runs (4 atoms, 196 k-points): from 7 s (bands at 16 k-points) to 11 s (bands at 98 k-points) on 4 vCPUs (AMD EPYC), summing to 44 s.", "r²SCAN+SOC single point with band energies (4 atoms, 196 k-points, bands at 289 k-points): 10 s on 16 vCPUs (AMD EPYC).", "Gaussian-process model of a hybrid's correction to the bands, 3 runs: 1 to 2 s each on 4 vCPUs (AMD EPYC), summing to 5 s.", "HSE06+SOC single point with band energies, 2 runs (4 atoms, 108 k-points, light settings): 22 s (bands at 20 k-points) and 24 s (bands at 28 k-points) on 16 vCPUs (AMD EPYC).", "BoltzTraP2, band interpolation and Boltzmann transport (4 atoms, 6 bands, 390 irreducible k-points): 12 s on 4 vCPUs (AMD EPYC).", "BoltzTraP2, band interpolation and search for valleys (4 atoms, 6 bands, 390 irreducible k-points): 9 s on 4 vCPUs (AMD EPYC).", "Together these used 20 vCPU-minutes."]}}